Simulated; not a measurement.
{"formula": "K2AuTaS4", "space_group": "Fddd", "property": "Mössbauer parameters", "of": {"nucleus": "197Au"}, "method": {"name": "r²SCAN+rVV10", "program": "dft", "known_error": "Those of linear gold(I) were 11 to 38% too small, and those of square-planar gold(III) up to 1.9 mm/s off, most of all where the measured one is near zero."}, "notes": ["Spin–orbit coupling is left out, which can move the gradients at and beside Au and Ta. In our tests it moved some heavy elements' by next to nothing, and Bi's in Bi₂Se₃ by over half.", "The line was fitted to shifts from −1.47 to +2.45 mm/s, so one outside that range may be further off.", "The remaining notes are on the crystal's structure and ground state.", "The gap in r²SCAN+rVV10 is typically 20 to 30% too narrow, by our tests."], "structure": {"origin_choice": 2, "cell": {"a": 5.795, "b": 13.072, "c": 22.484}, "sites": [["K", "16g", 0.125, 0.125, 0.443], ["Au", "8a", 0.125, 0.125, 0.125], ["Ta", "8b", 0.125, 0.125, 0.625], ["S", "32h", 0.0923, 0.2699, 0.9344]], "relaxed_in": "r²SCAN+rVV10", "starting_structure": "a calculated one, made by putting other elements into a structure from the Materials Project or the Crystallography Open Database and relaxing it with the learned potential PET-OMat"}, "values": {"sites": {"Au": {"isomer_shift_mm_per_s": null, "quadrupole_splitting_mm_per_s": -1.52, "Vzz_1e21_V_per_m2": -14.3, "asymmetry": 0.12, "Vzz_axis": "along a"}}}, "ground_state": {"method": "r²SCAN+rVV10", "program": "dft", "energy_above_hull_meV_per_atom": 36, "magnetic_order": "none"}, "notes_on_the_results": {"notes": ["The parameters are for atoms at rest. Velocities are for the γ ray of 77.3 keV. The splitting has the sign of eQVzz, for the ground level's tabulated quadrupole moment Q of +547 mb (Stone, IAEA, INDC(NDS)-0833, 2021).", "At Au the isomer shift comes out as −1.59 mm/s.", "By Löwdin's projections in the DFT code, Au's d orbitals hold 9.69 electrons, and dxy + dx²−y² − (dxz + dyz)/2 − dz² is +0.07, with z along the axis of Vzz. These counts move charge from anions to cations, so they compare only between sites with like neighbours, and to about 0.03 electron. A positive imbalance makes Vzz more positive, but uneven p orbitals, which aren't counted, often outweigh it.", "The isomer shift is against a source in Pt, from the density at the nucleus by a straight line that is fitted to the measured shifts of 12 sites. It misses those by nearly a fifth of their range, so the shift isn't given as a value."]}, "run_times": {"this_property": ["r²SCAN+rVV10 single point with electric field gradients (16 atoms, 120 k-points): 59 s on 4 vCPUs (Intel Xeon).", "r²SCAN+rVV10 single point (16 atoms, 120 k-points): 23 s on 16 vCPUs (Intel Xeon).", "Together these used 10 vCPU-minutes."]}}